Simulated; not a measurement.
{"material": "amorphous Zn₅₈In₂₃Sn₁₉ oxide", "nominal_atomic_percent": {"In": 9.98, "O": 56.62, "Sn": 8.24, "Zn": 25.16}, "how_its_cells_were_made": "The learned potential PET-MAD-S 1.6 cooled 6 melts of about 100 atoms (starting temperature 3300 to 3600 K) at 73 to 78 K/ps, with its pressure corrected to DFT's, to 45% of their starting temperature, and then to 300 K in a few ps. VASP, in r²SCAN+rVV10 without spin, then relaxed each glass's atoms and volume at 0 K. Springs kept the hot anions from pairing. So fast a quench leaves more disorder than a real glass has, and the composition may really crystallise or unmix.", "cell": "Number 3 of 6. One cell's values scatter about the glass's.", "atoms_in_the_cell": {"In": 10, "O": 56, "Sn": 8, "Zn": 25}, "structure": {"method": "A learned potential's quench, last relaxed in r²SCAN+rVV10 by our DFT code.", "cubic_cell_side_angstrom": 10.832, "positions_angstrom": {"In": [[3.92, 2.77, 4.7], [6.5, 1.73, 2.23], [3.7, 2.87, 0.85], [4.02, 6.29, 6.2], [0.73, 2.99, 9.52], [0.97, 2.19, 2.53], [1.58, 7.33, 4.03], [7.5, 8.47, 0.44], [0.73, 6.0, 7.91], [1.21, 5.35, 0.94]], "O": [[8.49, 4.07, 6.37], [5.07, 7.99, 7.18], [7.89, 4.46, 9.53], [4.49, 0.85, 9.04], [6.47, 9.56, 9.86], [10.21, 3.03, 3.75], [4.52, 2.23, 2.84], [2.53, 6.52, 10.44], [9.9, 2.14, 8.61], [5.49, 6.54, 9.59], [7.84, 6.91, 7.37], [7.53, 6.69, 1.49], [2.95, 9.22, 2.68], [5.18, 4.16, 8.25], [3.2, 4.63, 5.2], [10.54, 0.41, 2.61], [6.04, 8.61, 4.48], [5.58, 1.98, 0.33], [10.57, 7.73, 3.19], [3.54, 7.84, 4.87], [8.49, 9.66, 1.78], [3.65, 9.31, 10.16], [7.01, 1.89, 8.51], [0.53, 3.99, 7.13], [9.02, 7.49, 10.13], [8.57, 8.88, 4.92], [5.97, 5.83, 5.59], [7.2, 3.61, 3.15], [1.38, 0.72, 9.1], [2.92, 9.88, 6.9], [2.86, 5.64, 7.84], [8.78, 9.98, 7.77], [3.31, 2.15, 6.71], [2.11, 3.79, 1.92], [8.26, 5.99, 4.36], [0.4, 10.55, 6.58], [2.19, 1.44, 4.12], [0.17, 5.08, 9.78], [4.32, 0.16, 4.71], [7.46, 0.72, 3.78], [2.69, 0.97, 1.24], [9.94, 10.38, 10.23], [1.09, 9.1, 0.72], [4.85, 7.67, 1.4], [0.23, 2.03, 0.51], [1.13, 7.05, 6.04], [5.97, 0.04, 6.79], [8.22, 2.26, 1.05], [4.75, 4.63, 0.48], [9.08, 1.35, 5.84], [5.46, 10.58, 1.92], [0.22, 8.02, 8.39], [9.95, 5.19, 1.51], [2.21, 6.69, 2.21], [2.73, 3.52, 9.81], [5.89, 2.78, 5.74]], "Sn": [[5.13, 2.19, 7.74], [10.37, 0.26, 8.4], [2.92, 8.12, 0.87], [3.69, 0.24, 2.83], [3.9, 5.21, 9.57], [7.39, 7.38, 5.5], [4.69, 9.49, 5.92], [7.15, 4.33, 4.97]], "Zn": [[10.15, 3.24, 5.74], [8.42, 3.18, 8.04], [7.08, 1.14, 5.62], [10.68, 8.48, 10.29], [1.22, 0.22, 0.21], [4.61, 8.05, 3.22], [5.84, 6.03, 0.99], [2.14, 0.61, 5.89], [1.28, 8.77, 6.87], [9.11, 6.56, 2.71], [9.13, 5.55, 10.56], [5.13, 0.02, 10.77], [6.75, 5.61, 8.4], [9.42, 0.78, 0.83], [5.04, 8.35, 9.11], [9.4, 10.24, 5.85], [3.0, 10.57, 8.75], [7.02, 2.93, 10.36], [7.06, 10.73, 8.43], [9.34, 1.24, 3.88], [9.0, 8.09, 8.26], [8.99, 3.67, 2.25], [7.39, 9.66, 3.38], [10.46, 9.36, 2.33], [2.39, 3.88, 6.82]]}}, "density": {"method": "The volume that VASP's r²SCAN+rVV10 gave after the learned potential's quench.", "known_error": "It was 4% from the measured density (root mean square) in 45 oxide glasses and dense films.", "g_per_cm3": 6.05}, "thermal_conductivity": {"method": "Calculated by the harmonic theory of Allen and Feldman, in r²SCAN+rVV10 without spin, by our plane-wave PAW DFT code. That relaxed the cell's atoms again at its volume, to 0.003 eV/Å, and found its force constants by perturbation theory, at 500 eV and Γ. They were interpolated to 4×4×4 wavevectors, with the long-ranged forces of the Born charges. A mode's diffusivity sums its couplings to the others by the heat flux, and we gave that sum's delta function a Gaussian's standard deviation of 0.96 meV, which is four spacings of the lower half of the modes. The modes have Bose–Einstein statistics, and the structure is frozen at every temperature. Anharmonicity, the long free paths of sound waves, any electrons' heat and a film's interfaces are left out.", "known_error": "It usually reads low, and it failed its check on films. For about 55 bulk oxide glasses at room temperature, it gave a median 0.8 of the measured value, and 0.65 to 1.1 for eight in ten. About a quarter of those were measured as diffusivities, which we multiplied by our own heat capacities. For 19 oxide and nitride films the median was 0.8 too, but that range was 0.5 to 1.6, and it predicted the changes between one laboratory's films no better than assuming none. In–Zn and In–Ga–Zn oxides read 0.45 to 0.75, and no oxide of Hf or Zr could be checked. Other temperatures are nearly unchecked, and the cold values can be much lower still, as Si₃N₄'s was at 100 K.", "at_300_k_w_per_m_k": 0.753, "along_x_y_and_z_at_300_k_w_per_m_k": [0.75, 0.736, 0.772], "by_temperature_w_per_m_k": {"100 K": 0.447, "150 K": 0.572, "200 K": 0.656, "250 K": 0.713, "300 K": 0.753, "400 K": 0.8, "500 K": 0.825, "600 K": 0.84}}, "dielectric_response": {"method": "Perturbation theory in r²SCAN+rVV10 by our DFT code, on a shifted 2×2×2 mesh, with the ions' part from the harmonic modes at Γ. One soft mode can dominate that part in a cell.", "known_error": "These weren't themselves checked against measurements. In 356 oxide cells both constants were a median 2% above those of a method in VASP, whose static constant erred by about 25% against measured oxides. That one was 1.6 to 1.8 times too high for five of nine films with much La or Zr, and only 0.4 to 0.6 of the four highest measured constants, those of Nb₂O₅, SrTa₂O₆, LaLuO₃ and a bismuth borate.", "electronic_dielectric_constant": 4.29, "static_dielectric_constant": 14.4, "mean_born_charges_e": {"In": 3.2, "O": -2.07, "Sn": 3.88, "Zn": 2.1}}, "run_times": ["r²SCAN+rVV10 relaxation, perturbation theory with a field and Allen–Feldman sums in our DFT code (99 atoms): 720 s on 16 vCPUs (AMD EPYC)."]}